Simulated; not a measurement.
{"formula": "TaIr5Ga4", "space_group": "P4/mmm", "property": "optical response and colour of a metal", "method": {"name": "r²SCAN", "program": "dft", "known_error": "In our tests on 21 metals, its reflectance near 633 nm missed the measured one by 4 percentage points in the median, but by 19 to 28 in copper, TiN and AuAl₂, and in an earlier test by 38 in VN."}, "notes": ["The spectrum is that of independent particles, without local fields or spin–orbit coupling. The free electrons' damping isn't calculated, but taken as 0.1 eV. The transitions between bands are smeared by 0.1 eV, and their lifetimes, which would smooth peaks and dips, are left out.", "A reflectance is a flat surface's at normal incidence, and the colour is that of its mirror reflection in daylight. They and ε are means over polarisations. The film is free-standing and has that mean ε, and the sunlight is AM1.5G. The sphere is far smaller than the wavelength, and a value for a range is a mean over photon energy.", "The lowest plasmon is taken as the first energy at which ε₁ rises through zero with an ε₂ under 2, or under 5 if that zero is sharp. The strongest peak of energy loss can lie far higher. Over 8 eV ε₁ often grazes zero, so the plasmon can be many eV wide, and another zero could have counted. Its energy hasn't been tested against measurement."], "structure": {"cell": {"a": 2.943, "c": 16.404}, "sites": [["Ta", "1a", 0, 0, 0], ["Ir", "1d", 0.5, 0.5, 0.5], ["Ir", "2h", 0.5, 0.5, 0.1159], ["Ir", "2h", 0.5, 0.5, 0.3086], ["Ga", "2g", 0, 0, 0.2109], ["Ga", "2g", 0, 0, 0.4038]], "relaxed_in": "r²SCAN", "starting_structure": "a calculated one from the Alexandria database"}, "values": {"unscreened_plasma_energy_of_free_electrons_eV": 5.43, "least_unscreened_plasma_energy_over_polarisations_eV": 5.03, "polarisation_of_plasmon_and_onset": "across c", "lowest_plasmon_eV": 22.14, "interband_onset_eV": null, "reflectance_percent": {"450 nm": 46, "550 nm": 47, "633 nm": 50, "650 nm": 53}, "permittivity_at_633_nm": {"ε1": 1.2, "ε2": 15}, "interband_ε2": {"0.5 eV": 40, "0.75 eV": 25, "1 eV": 20, "1.25 eV": 21, "1.5 eV": 24, "2 eV": 15, "3 eV": 14, "5 eV": 11}, "colour_CIELAB": {"L*": 75, "a*": 1, "b*": 2, "C*": 2}, "sunlight_absorbed_by_an_opaque_piece_percent": 44, "daylight_through_a_10_nm_film_percent": 28, "width_of_hyperbolic_range_eV": 0.0, "absorption_of_a_small_sphere_in_water_um2_per_um3": {"400 to 700 nm": 14, "700 to 1350 nm": 6.0}, "mean_interband_ε2_from_800_to_2500_nm": 24}, "ground_state": {"method": "r²SCAN", "program": "dft", "energy_above_hull_meV_per_atom": 86, "magnetic_order": "none"}, "notes_on_the_results": {"notes": ["The free electrons' plasma energy is 5.43 eV (5.6 across c and 5.0 along c). The plasmon is given for light polarised across c, where the crystal conducts best. That polarisation's ε₁ first rises through zero at 1.19 eV, but with an ε₂ of 15 that is too damped to count as a plasmon. The lowest zero that is sharp, or has little loss, is the plasmon at 22.14 eV.", "Up to 8 eV, the mean ε₂ of the transitions between bands has a local peak of 11 at 7.1 eV. For light polarised across c, the ε₂ of the transitions between bands is already over 1 at 0.3 eV, the lowest energy that is looked at, so no onset is given. A clear window, in which it stays under 1 just above the plasmon, is looked for only where the plasmon lies under 5 eV.", "At 633 nm, by axis, ε is 4.9 + 16i across c and −6.4 + 13i along c. Depending on the polarisation, it reflects 46% across c and 59% along c, a contrast of 12 points by the unrounded values.", "The absorption of a small sphere of it in water has no strong, clear peak between 0.5 and 5 eV, but rises to 45 μm² per μm³ by 5 eV. The sphere's plasmon needs ε₁ near −3.5 and a small ε₂.", "From 1.20 eV to 2.17 eV, ε₁ is negative for one polarisation and positive for another, and that is the widest of several such stretches. But to count as hyperbolic it has to be larger in size than ε₂ in both, and no such range is 0.05 eV wide. Within that stretch it comes nearest at 2.00 eV, where ε is 5.5 + 16i across c and −4.6 + 13i along c."]}, "run_times": {"this_property": ["r²SCAN single point with independent-particle optics (10 atoms, 484 k-points, 242-point k-mesh for the optics, 152 bands, k·p interpolation between the k-points): 4.0 min on 4 vCPUs (Intel Xeon)."]}}